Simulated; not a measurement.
{"material": "V on ZnSe(001)", "family": "semiconductors under one contact", "design": {"semiconductor": "ZnSe", "face": "(001)", "contact": "V"}, "name": "V on ZnSe(001)", "semiconductor": "ZnSe", "semiconductor_face": "(001)", "contact": "V", "contact_structure": "bcc", "contact_space_group": "Im-3m", "spin": "none, so any magnetic order is left out", "terminating_element": null, "segregated_element": null, "method": "Periodic cells of alternating semiconductor and contact, each with two interfaces and its own orientation of the contact, which takes the strain. The learned potential PET-MAD chose each cell's endings and arrangement. Our DFT code then relaxed all but the semiconductor's middle in r²SCAN (PAW, 480 eV). A barrier joins r²SCAN's Fermi level to the bulk's HSE06 band edges through the electrostatic potential in that middle, with spin–orbit coupling in the valence edge. It and the interface energy are means of the cell's two interfaces. The interface energy is against the bulk semiconductor and the strained contact, whose strain energy is the learned potential's, at the chemical potentials given, which are in the middle of any range that is left free, and against the pure element for any added atoms. That with no reservoir has each cell at the potentials that favour it least, of those that the two crystals allow. A relaxation has settled once its forces are under 0.12 eV/Å and the next step promises under 0.03 eV, or once they are under 0.35 eV/Å and two steps have gained under 0.03 eV.", "check_against_measurements": {"summary": "The calculated electron barriers were compared with 84 published values, for cleanly laid metals and a few silicides on 16 semiconductors, and their difference between two semiconductors under one contact was 0.42 eV off (root mean square), or 0.38 eV without two partly finished cases. Diamond, SiC, GaN and ZnO were then set aside, as their barriers had been 0.6 to 1.2 eV off in separate checks of changing the contact, and on the other eleven it was 0.30 eV off, against 0.58 eV for predicting none, with barriers that were 0.16 eV too low on average, and nearly 0.4 eV on ZnS, ZnTe and CdTe. The difference between two contacts on one III–V crystal was worse than predicting none, and so was that between two nitrides or other such compounds on Si or Ge. On Ge, counting a later comparison, six of the seven contacts that were calculated under 0.35 eV measure 0.49 to 0.60. The ordered alloys, InAs, GaSb, AlSb, AlP, BP, BAs, BeTe, CdSe, the polar faces of CdS, compound contacts on any of these but Si and Ge, hole barriers, interface energies and the effect of changing the face are unchecked.", "properties": {"electron barrier": {"bar": "missed, with an error in a change of 0.42 eV, against a bar of 0.40 and 1.50 for predicting no change, once two partly finished cases are counted", "least_change_taken_as_resolved": "0.45 eV"}}, "failed": {"a barrier's change between two contacts on one III–V crystal": "an error in a change of 0.22 eV, against a bar of 0.40 and 0.17 for predicting no change", "a barrier's change between two nitrides or other such compounds on Si or Ge": "an error in a change of 0.36 eV, against a bar of 0.40 and 0.26 for predicting no change"}}, "notes": ["every interface is clean and at 0 K; the search lets the outer 3 to 4 Å of each crystal mix, which for a reactive metal can take up most or all of the contact, as that may be only 11 Å thick", "the search is short and can miss the lowest arrangement, and the barriers have no image lowering or band bending", "the k-mesh is shifted to leave out the zone's centre, so states at a band's very edge aren't sampled; a negative barrier means that the Fermi level lies in the band, and its size is rough", "VASP supplied the band edges' small steps from the k-mesh to the true extrema, and the spin–orbit shift"], "caution": "Some of these results are doubtful; see the notes after them.", "electron_barrier_eV": 1.17, "hole_barrier_eV": 1.12, "hse06_band_gap_eV": 2.29, "interface_energy_J_per_m2": 0.52, "interface_energy_with_no_reservoir_J_per_m2": 1.24, "values_are": "means over the cells", "cells_without_a_result": 0, "barrier_standard_error_eV": 0.19, "barrier_standard_error_is": "from the difference between a cell's two interfaces", "chemical_potentials_against_the_elements_eV": {"Zn": -0.85, "Se": -0.85, "V": 0.0}, "cells": [{"contact_face": "(100)", "contact_strains_percent": [0.2, 0.2], "area_angstrom2": 80.3, "formula": "Se49V80Zn40", "electron_barrier_eV": 0.86, "hole_barrier_eV": 1.43, "interface_energy_J_per_m2": 0.57, "rough_electron_barriers_at_the_semiconductors_upper_and_lower_faces_from_the_field_in_its_middle_eV": [1.31, 0.41], "k_mesh": [4, 4, 1], "largest_force_eV_per_angstrom": 0.09, "relaxation_settled": true, "thickest_mixed_layer_angstrom": 0.3, "contact_atoms": 80, "contact_atoms_over_3.6_angstrom_from_the_semiconductors": 47, "structure_from_the_learned_potential": {"lattice_angstrom": [[4.007, 8.015, 0.0], [-8.015, 4.007, 0.0], [-3.183, 0.891, 38.145]], "species": ["V", "V", "V", "V", "V", "V", "V", "V", "V", "V", "V", "V", "V", "V", "V", "V", "V", "V", "V", "V", "V", "V", "V", "V", "V", "V", "V", "Se", "Se", "Se", "Se", "Se", "Se", "Se", "Zn", "Zn", "Zn", "Zn", "Zn", "Se", "Se", "Se", "Se", "Se", "Zn", "Zn", "Zn", "Zn", "Zn", "Se", "Se", "Se", "Se", "Se", "Zn", "Zn", "Zn", "Zn", "Zn", "Se", "Se", "Se", "Se", "Se", "Zn", "Zn", "Zn", "Zn", "Zn", "Se", "Se", "Se", "Se", "Se", "Zn", "Zn", "Zn", "Zn", "Zn", "Se", "Se", "Se", "Se", "Se", "Zn", "Zn", "Zn", "Zn", "Zn", "Se", "Se", "Se", "Se", "Se", "Zn", "Zn", "Zn", "Zn", "Zn", "Se", "Se", "Se", "Se", "Se", "Zn", "Zn", "Zn", "Se", "Se", "Se", "Zn", "Se", "Se", "Se", "Se", "V", "V", "V", "V", "V", "V", "V", "V", "Zn", "V", "V", "V", "V", "V", "V", "V", "V", "V", "V", "V", "V", "V", "V", "V", "V", "V", "V", "V", "V", "V", "V", "V", "V", "V", "V", "V", "V", "V", "V", "V", "V", "V", "V", "V", "V", "V", "V", "V", "V", "V", "V", "V", "V", "V"], "cartesian_positions_angstrom": [[-4.744, 7.846, -16.067], [-6.078, 5.181, -16.056], [-3.382, 3.85, -16.04], [-3.398, 10.525, -16.046], [-2.041, 6.516, -16.047], [-0.704, 9.191, -16.035], [0.615, 5.183, -16.034], [1.952, 7.857, -16.004], [-0.722, 2.509, -16.024], [-4.057, 5.862, -14.604], [2.64, 5.86, -14.583], [-2.724, 8.522, -14.598], [-5.388, 3.195, -14.574], [-2.748, 1.859, -14.552], [1.283, 3.176, -14.578], [-1.4, 4.536, -14.563], [-0.04, 0.486, -14.533], [-0.059, 7.224, -14.529], [-3.272, 10.436, -13.075], [-0.826, 9.262, -13.059], [0.637, 5.234, -13.103], [-6.01, 5.191, -13.124], [-0.753, 2.494, -13.087], [-2.1, 6.599, -13.112], [-4.7, 7.841, -13.156], [-3.447, 3.92, -13.083], [1.95, 7.876, -13.032], [-1.387, 4.553, -11.927], [1.256, 3.184, -11.901], [2.753, 5.792, -11.84], [0.052, 0.462, -11.82], [-2.845, 1.932, -11.795], [-0.14, 7.246, -11.79], [-4.045, 5.946, -11.688], [-5.511, 3.159, -11.285], [-2.371, 8.798, -10.939], [-5.628, 6.097, -9.654], [2.065, 5.975, -9.533], [-2.17, 2.06, -9.411], [-2.101, 7.909, -8.673], [-5.89, 3.92, -8.737], [-1.999, 4.189, -8.563], [2.012, 7.991, -8.349], [1.976, 3.992, -8.294], [-0.214, 8.047, -7.13], [-3.952, 4.008, -7.121], [-7.838, 3.982, -7.112], [-3.872, 8.024, -7.056], [-0.175, 3.997, -6.991], [-0.016, 10.027, -5.704], [-4.012, 5.999, -5.683], [-3.981, 10.034, -5.684], [0.013, 1.962, -5.692], [-0.019, 6.046, -5.689], [2.004, 6.011, -4.25], [-2.004, 2.004, -4.25], [-2.004, 6.011, -4.25], [-2.004, 10.018, -4.25], [-6.011, 6.011, -4.25], [2.004, 8.014, -2.834], [-2.004, 4.007, -2.834], [-2.004, 8.014, -2.834], [-6.011, 4.007, -2.834], [-6.011, 8.014, -2.834], [-4.007, 8.014, -1.417], [0.0, 0.0, -1.417], [0.0, 4.007, -1.417], [0.0, 8.014, -1.417], [-4.007, 4.007, -1.417], [-4.007, 10.018, 0.0], [0.0, 2.004, 0.0], [0.0, 6.011, 0.0], [0.0, 10.018, 0.0], [-4.007, 6.011, 0.0], [-2.004, 6.011, 1.417], [-2.004, 10.018, 1.417], [-6.011, 6.011, 1.417], [2.004, 6.011, 1.417], [-2.004, 2.004, 1.417], [-2.004, 8.014, 2.834], [-6.011, 4.007, 2.834], [-6.011, 8.014, 2.834], [2.004, 8.014, 2.834], [-2.004, 4.007, 2.834], [0.0, 4.007, 4.25], [0.0, 8.014, 4.25], [-4.007, 4.007, 4.25], [-4.007, 8.014, 4.25], [0.0, 0.0, 4.25], [0.053, 6.023, 5.688], [0.022, 9.995, 5.686], [-4.045, 6.012, 5.65], [-3.993, 10.029, 5.652], [-0.034, 1.997, 5.67], [-2.01, 6.145, 6.988], [-2.0, 1.849, 7.121], [-1.989, 10.039, 7.089], [-6.056, 6.039, 7.103], [2.081, 5.96, 7.14], [-2.076, 4.007, 8.35], [-6.251, 4.021, 8.495], [-5.889, 8.009, 8.531], [-2.179, 8.048, 8.501], [2.2, 7.936, 8.747], [-4.155, 4.302, 9.41], [-0.052, 7.773, 9.366], [0.005, 4.145, 9.523], [-0.677, 5.975, 11.187], [0.196, 2.29, 11.213], [-4.354, 5.334, 11.71], [3.149, 8.002, 11.453], [0.764, 9.39, 11.813], [2.16, 5.243, 11.804], [-2.07, 10.876, 11.873], [-3.004, 8.054, 11.875], [0.104, 4.319, 12.922], [1.076, 7.142, 12.945], [-6.611, 4.942, 13.0], [-2.367, 6.013, 13.019], [-3.975, 10.01, 13.077], [-3.894, 3.402, 13.117], [-1.278, 2.012, 13.189], [-1.222, 8.818, 13.185], [-5.28, 7.32, 13.245], [3.371, 8.02, 14.462], [2.008, 5.374, 14.519], [-1.943, 10.787, 14.533], [-3.164, 8.051, 14.556], [-1.868, 4.004, 14.536], [-4.506, 5.326, 14.561], [0.738, 9.349, 14.587], [-0.568, 6.648, 14.618], [0.73, 2.63, 14.706], [-3.93, 10.07, 15.982], [-5.178, 7.377, 16.033], [-6.58, 4.687, 16.021], [1.389, 7.339, 16.027], [-2.538, 6.041, 16.028], [-3.918, 3.377, 16.062], [0.113, 4.64, 16.054], [-1.244, 8.761, 16.071], [-1.296, 1.958, 16.06], [-0.567, 6.698, 17.584], [2.099, 5.357, 17.555], [-3.242, 8.056, 17.567], [-1.897, 4.028, 17.581], [0.785, 2.686, 17.585], [-4.56, 5.387, 17.571], [0.744, 9.373, 17.584], [3.425, 8.028, 17.556], [-1.917, 10.742, 17.576], [-2.562, 6.052, 19.08], [0.103, 4.703, 19.079], [-5.226, 7.389, 19.069], [-3.906, 3.389, 19.083], [-1.242, 2.027, 19.073], [-6.577, 4.713, 19.07], [-1.243, 8.731, 19.083], [1.431, 7.375, 19.073], [-3.911, 10.068, 19.054], [-4.565, 5.397, 20.569], [-1.907, 4.053, 20.562], [0.775, 2.715, 20.548], [-1.901, 10.742, 20.577], [0.761, 9.397, 20.578], [3.439, 8.06, 20.569], [-3.23, 8.074, 20.572], [-0.567, 6.732, 20.567], [2.112, 5.394, 20.559]]}, "structure_relaxed_in_r2scan": {"lattice_angstrom": [[4.007, 8.015, 0.0], [-8.015, 4.007, 0.0], [-3.186, 0.864, 38.074]], "species": ["V", "V", "V", "V", "V", "V", "V", "V", "V", "V", "V", "V", "V", "V", "V", "V", "V", "V", "V", "V", "V", "V", "V", "V", "V", "V", "V", "Se", "Se", "Se", "Se", "Se", "Se", "Se", "Zn", "Zn", "Zn", "Zn", "Zn", "Se", "Se", "Se", "Se", "Se", "Zn", "Zn", "Zn", "Zn", "Zn", "Se", "Se", "Se", "Se", "Se", "Zn", "Zn", "Zn", "Zn", "Zn", "Se", "Se", "Se", "Se", "Se", "Zn", "Zn", "Zn", "Zn", "Zn", "Se", "Se", "Se", "Se", "Se", "Zn", "Zn", "Zn", "Zn", "Zn", "Se", "Se", "Se", "Se", "Se", "Zn", "Zn", "Zn", "Zn", "Zn", "Se", "Se", "Se", "Se", "Se", "Zn", "Zn", "Zn", "Zn", "Zn", "Se", "Se", "Se", "Se", "Se", "Zn", "Zn", "Zn", "Se", "Se", "Se", "Zn", "Se", "Se", "Se", "Se", "V", "V", "V", "V", "V", "V", "V", "V", "Zn", "V", "V", "V", "V", "V", "V", "V", "V", "V", "V", "V", "V", "V", "V", "V", "V", "V", "V", "V", "V", "V", "V", "V", "V", "V", "V", "V", "V", "V", "V", "V", "V", "V", "V", "V", "V", "V", "V", "V", "V", "V", "V", "V", "V", "V"], "cartesian_positions_angstrom": [[-4.753, 7.848, -16.05], [-6.083, 5.171, -16.04], [-3.376, 3.831, -16.04], [-3.402, 10.522, -16.013], [-2.02, 6.502, -16.038], [-0.688, 9.182, -16.009], [0.622, 5.177, -16.032], [1.956, 7.852, -16.012], [-0.727, 2.491, -16.03], [-4.041, 5.85, -14.639], [2.646, 5.838, -14.57], [-2.715, 8.498, -14.577], [-5.376, 3.18, -14.561], [-2.732, 1.844, -14.551], [1.29, 3.162, -14.58], [-1.386, 4.515, -14.575], [-0.033, 0.471, -14.547], [-0.043, 7.205, -14.532], [-3.296, 10.381, -13.143], [-0.793, 9.22, -13.131], [0.663, 5.209, -13.108], [-5.944, 5.205, -13.166], [-0.726, 2.472, -13.115], [-2.129, 6.562, -13.134], [-4.646, 7.773, -13.133], [-3.442, 3.95, -13.116], [1.969, 7.838, -13.055], [-1.365, 4.536, -11.924], [1.262, 3.161, -11.864], [2.779, 5.745, -11.789], [0.103, 0.428, -11.858], [-2.849, 1.945, -11.784], [-0.146, 7.226, -11.783], [-4.043, 5.927, -11.52], [-5.474, 3.161, -11.433], [-2.349, 8.838, -10.965], [-5.528, 6.097, -9.536], [2.082, 5.994, -9.513], [-2.175, 2.065, -9.418], [-2.121, 7.875, -8.703], [-5.916, 3.898, -8.719], [-2.008, 4.197, -8.547], [1.996, 8.01, -8.322], [1.952, 4.02, -8.253], [-0.257, 8.056, -7.146], [-3.985, 4.01, -7.127], [-7.818, 4.003, -7.113], [-3.869, 8.044, -7.062], [-0.203, 4.007, -6.966], [-0.019, 10.026, -5.696], [-4.01, 6.009, -5.679], [-3.98, 10.045, -5.673], [0.009, 1.968, -5.67], [-0.027, 6.066, -5.675], [2.004, 6.011, -4.25], [-2.004, 2.004, -4.25], [-2.004, 6.011, -4.25], [-2.004, 10.018, -4.25], [-6.011, 6.011, -4.25], [2.004, 8.014, -2.834], [-2.004, 4.007, -2.834], [-2.004, 8.014, -2.834], [-6.011, 4.007, -2.834], [-6.011, 8.014, -2.834], [-4.007, 8.014, -1.417], [0.0, 0.0, -1.417], [0.0, 4.007, -1.417], [0.0, 8.014, -1.417], [-4.007, 4.007, -1.417], [-4.007, 10.018, 0.0], [0.0, 2.004, 0.0], [0.0, 6.011, 0.0], [0.0, 10.018, 0.0], [-4.007, 6.011, 0.0], [-2.004, 6.011, 1.417], [-2.004, 10.018, 1.417], [-6.011, 6.011, 1.417], [2.004, 6.011, 1.417], [-2.004, 2.004, 1.417], [-2.004, 8.014, 2.834], [-6.011, 4.007, 2.834], [-6.011, 8.014, 2.834], [2.004, 8.014, 2.834], [-2.004, 4.007, 2.834], [0.0, 4.007, 4.25], [0.0, 8.014, 4.25], [-4.007, 4.007, 4.25], [-4.007, 8.014, 4.25], [0.0, 0.0, 4.25], [0.046, 6.022, 5.673], [0.012, 9.998, 5.666], [-4.053, 6.012, 5.634], [-3.995, 10.029, 5.641], [-0.032, 1.995, 5.659], [-2.021, 6.144, 6.976], [-2.012, 1.828, 7.103], [-1.989, 10.048, 7.088], [-6.058, 6.034, 7.107], [2.074, 5.967, 7.134], [-2.071, 3.996, 8.332], [-6.237, 4.017, 8.499], [-5.871, 8.006, 8.513], [-2.202, 8.049, 8.48], [2.183, 7.948, 8.715], [-4.135, 4.293, 9.422], [-0.065, 7.711, 9.299], [0.018, 4.129, 9.512], [-0.661, 5.961, 11.108], [0.219, 2.278, 11.181], [-4.314, 5.343, 11.726], [3.145, 8.044, 11.519], [0.804, 9.391, 11.894], [2.195, 5.3, 11.812], [-2.06, 10.9, 11.922], [-2.951, 8.041, 11.894], [0.12, 4.343, 12.919], [1.114, 7.164, 13.028], [-6.62, 4.985, 13.049], [-2.273, 5.983, 13.03], [-3.959, 10.041, 13.132], [-3.875, 3.447, 13.197], [-1.227, 2.111, 13.247], [-1.218, 8.82, 13.25], [-5.269, 7.343, 13.225], [3.408, 8.053, 14.549], [2.042, 5.371, 14.533], [-1.938, 10.79, 14.594], [-3.157, 8.081, 14.567], [-1.856, 4.034, 14.599], [-4.515, 5.346, 14.553], [0.763, 9.366, 14.617], [-0.557, 6.671, 14.651], [0.75, 2.666, 14.721], [-3.927, 10.074, 16.029], [-5.171, 7.372, 16.047], [-6.588, 4.681, 16.055], [1.41, 7.379, 16.054], [-2.548, 6.034, 16.05], [-3.93, 3.364, 16.076], [0.124, 4.666, 16.08], [-1.224, 8.774, 16.104], [-1.304, 1.975, 16.074], [-0.574, 6.694, 17.592], [2.099, 5.36, 17.546], [-3.251, 8.047, 17.567], [-1.914, 4.04, 17.6], [0.76, 2.684, 17.582], [-4.567, 5.374, 17.567], [0.732, 9.372, 17.581], [3.408, 8.017, 17.55], [-1.937, 10.75, 17.578], [-2.578, 6.038, 19.057], [0.095, 4.688, 19.059], [-5.241, 7.369, 19.04], [-3.925, 3.382, 19.058], [-1.261, 2.021, 19.052], [-6.593, 4.702, 19.052], [-1.258, 8.712, 19.057], [1.419, 7.355, 19.05], [-3.926, 10.047, 19.033], [-4.564, 5.37, 20.525], [-1.925, 4.027, 20.521], [0.768, 2.689, 20.488], [-1.905, 10.718, 20.541], [0.755, 9.375, 20.545], [3.419, 8.032, 20.522], [-3.239, 8.039, 20.524], [-0.574, 6.703, 20.534], [2.106, 5.366, 20.503]]}}, {"contact_face": "(110)", "contact_strains_percent": [4.1, -1.9], "area_angstrom2": 96.3, "formula": "Se56V105Zn46", "electron_barrier_eV": 1.26, "hole_barrier_eV": 1.03, "interface_energy_J_per_m2": 0.49, "k_mesh": [4, 2, 1], "largest_force_eV_per_angstrom": 0.037, "relaxation_settled": true, "thickest_mixed_layer_angstrom": 0.0, "contact_atoms": 105, "contact_atoms_over_3.6_angstrom_from_the_semiconductors": 75, "structure_from_the_learned_potential": {"lattice_angstrom": [[-8.015, 0.0, 0.0], [-4.007, -12.022, 0.0], [-1.876, -0.025, 39.177]], "species": ["V", "V", "V", "V", "V", "V", "V", "V", "V", "V", "V", "V", "V", "V", "V", "V", "V", "V", "V", "V", "V", "V", "V", "V", "V", "V", "V", "V", "V", "V", "Se", "Se", "Se", "Se", "Se", "Se", "Se", "Zn", "Zn", "Zn", "Zn", "Zn", "Se", "Se", "Se", "Se", "Se", "Se", "Zn", "Zn", "Zn", "Zn", "Zn", "Zn", "Se", "Se", "Se", "Se", "Se", "Se", "Zn", "Zn", "Zn", "Zn", "Zn", "Zn", "Se", "Se", "Se", "Se", "Se", "Se", "Zn", "Zn", "Zn", "Zn", "Zn", "Zn", "Se", "Se", "Se", "Se", "Se", "Se", "Zn", "Zn", "Zn", "Zn", "Zn", "Zn", "Se", "Se", "Se", "Se", "Se", "Se", "Zn", "Zn", "Zn", "Zn", "Zn", "Zn", "Se", "Se", "Se", "Se", "Se", "Se", "Zn", "Zn", "Zn", "Zn", "Zn", "Zn", "Se", "Se", "Se", "Se", "Se", "Se", "Zn", "Zn", "Zn", "Zn", "Zn", "Se", "Se", "Se", "Se", "Se", "Se", "Se", "V", "V", "V", "V", "V", "V", "V", "V", "V", "V", "V", "V", "V", "V", "V", "V", "V", "V", "V", "V", "V", "V", "V", "V", "V", "V", "V", "V", "V", "V", "V", "V", "V", "V", "V", "V", "V", "V", "V", "V", "V", "V", "V", "V", "V", "V", "V", "V", "V", "V", "V", "V", "V", "V", "V", "V", "V", "V", "V", "V", "V", "V", "V", "V", "V", "V", "V", "V", "V", "V", "V", "V", "V", "V", "V"], "cartesian_positions_angstrom": [[-7.999, -8.114, -15.434], [-7.249, -10.556, -15.443], [-10.185, -9.725, -15.449], [-5.846, -6.52, -15.396], [-5.093, -8.956, -15.435], [-4.267, -11.397, -15.412], [-5.347, -0.146, -15.385], [-2.935, -7.321, -15.348], [-2.384, -0.967, -15.343], [-4.517, -2.543, -15.308], [-1.567, -3.34, -15.301], [-8.784, -5.714, -15.323], [-6.636, -4.132, -15.291], [-3.718, -4.936, -15.282], [-7.474, -1.768, -15.273], [-6.565, -8.611, -13.401], [-5.789, -10.97, -13.366], [-8.791, -10.049, -13.379], [-3.001, -2.9, -13.308], [-7.181, -6.208, -13.322], [-9.45, -7.565, -13.347], [-3.739, -9.374, -13.382], [-10.764, -11.732, -13.353], [-4.475, -6.99, -13.251], [-3.903, -0.398, -13.246], [-5.959, -2.13, -13.193], [-5.18, -4.532, -13.188], [-0.877, -1.342, -13.168], [-8.154, -3.813, -13.12], [-2.276, -5.302, -13.124], [-10.196, -9.045, -11.611], [-7.299, -10.413, -11.579], [-4.289, -11.301, -11.563], [-8.557, -5.903, -11.421], [-4.214, -1.992, -11.377], [-7.503, -2.314, -11.291], [-3.974, -5.604, -11.259], [-5.959, -7.43, -11.059], [-1.872, -3.303, -10.963], [-6.209, -10.239, -9.29], [-2.157, -6.049, -9.331], [-5.902, -2.018, -9.26], [-6.039, -7.99, -8.646], [-9.984, -11.841, -8.548], [-1.986, -3.842, -8.541], [-5.989, -4.24, -8.551], [-10.06, -8.187, -8.474], [-1.996, -0.325, -8.444], [-7.963, -0.008, -7.128], [-7.906, -3.966, -7.104], [-4.024, -0.017, -7.094], [-8.103, -7.98, -7.078], [-4.09, -3.972, -7.084], [-3.985, -8.016, -7.062], [-8.015, -5.984, -5.683], [-8.003, -2.0, -5.657], [-4.008, -6.001, -5.679], [-4.014, -2.01, -5.644], [-8.0, -10.003, -5.677], [-4.027, -10.026, -5.672], [-6.011, -10.018, -4.25], [-6.011, -6.011, -4.25], [-10.018, -10.018, -4.25], [-2.004, -6.011, -4.25], [-2.004, -2.004, -4.25], [-6.011, -2.004, -4.25], [-6.011, -8.014, -2.834], [-6.011, -4.007, -2.834], [-10.018, -8.014, -2.834], [-2.004, -4.007, -2.834], [-2.004, 0.0, -2.834], [-6.011, 0.0, -2.834], [0.0, 0.0, -1.417], [-4.007, -8.014, -1.417], [-4.007, 0.0, -1.417], [-8.014, -8.014, -1.417], [-8.014, -4.007, -1.417], [-4.007, -4.007, -1.417], [-4.007, -10.018, 0.0], [-4.007, -6.011, 0.0], [-8.014, -10.018, 0.0], [-8.014, -6.011, 0.0], [-8.014, -2.004, 0.0], [-4.007, -2.004, 0.0], [-6.011, -2.004, 1.417], [-10.018, -10.018, 1.417], [-2.004, -2.004, 1.417], [-6.011, -10.018, 1.417], [-6.011, -6.011, 1.417], [-2.004, -6.011, 1.417], [-6.011, 0.0, 2.834], [-10.018, -8.014, 2.834], [-2.004, 0.0, 2.834], [-6.011, -8.014, 2.834], [-6.011, -4.007, 2.834], [-2.004, -4.007, 2.834], [-4.007, -4.007, 4.25], [-4.007, 0.0, 4.25], [-8.014, -4.007, 4.25], [0.0, 0.0, 4.25], [-4.007, -8.014, 4.25], [-8.014, -8.014, 4.25], [-4.013, -1.997, 5.633], [-7.937, -10.003, 5.692], [-8.022, -2.017, 5.674], [-4.0, -10.017, 5.656], [-4.062, -6.023, 5.653], [-7.992, -6.012, 5.698], [-9.981, -9.999, 7.052], [-10.047, -6.058, 7.05], [-5.984, -1.863, 7.037], [-2.036, -1.939, 7.097], [-6.003, -6.063, 7.149], [-5.93, -10.153, 7.158], [-2.358, -4.014, 8.353], [-10.176, -11.982, 8.451], [-10.256, -8.03, 8.47], [-5.94, -4.0, 8.608], [-1.848, -0.038, 8.64], [-5.92, -8.0, 8.682], [-8.216, -3.89, 9.071], [-4.054, -0.042, 9.428], [-8.172, -8.191, 9.454], [-5.436, -4.142, 11.037], [-5.148, -7.418, 11.056], [-8.544, -10.147, 11.301], [-4.09, -9.66, 11.358], [-2.948, -5.898, 11.364], [-4.026, -1.74, 11.496], [-7.748, -6.661, 11.485], [-8.563, -3.404, 11.478], [-7.259, -0.533, 11.523], [-10.442, -10.2, 13.085], [-7.153, -4.575, 13.172], [-3.399, -7.808, 13.19], [-2.196, -3.842, 13.199], [-5.577, -0.596, 13.218], [-8.405, -8.558, 13.243], [-4.363, -5.417, 13.262], [-9.364, -6.174, 13.237], [-7.444, -10.993, 13.324], [-5.478, -9.324, 13.303], [-4.62, -11.683, 13.3], [-7.825, -2.093, 13.348], [-2.629, -1.347, 13.438], [-5.027, -3.048, 13.409], [-6.335, -6.998, 13.411], [-9.027, -10.562, 15.295], [-8.595, -4.182, 15.296], [-3.951, -9.761, 15.321], [-9.898, -8.189, 15.304], [-7.139, -0.133, 15.327], [-2.742, -5.79, 15.328], [-4.224, -0.963, 15.366], [-3.488, -3.389, 15.365], [-7.819, -6.574, 15.369], [-5.688, -4.98, 15.394], [-6.075, -11.358, 15.415], [-4.82, -7.394, 15.4], [-6.408, -2.568, 15.393], [-6.941, -8.969, 15.412], [-1.304, -1.768, 15.423], [-8.413, -8.577, 17.477], [-10.524, -10.176, 17.449], [-4.627, -11.774, 17.486], [-7.114, -4.574, 17.483], [-9.231, -6.175, 17.464], [-3.33, -7.776, 17.463], [-5.451, -9.374, 17.502], [-7.593, -10.976, 17.486], [-5.719, -0.552, 17.466], [-7.873, -2.167, 17.46], [-2.012, -3.788, 17.465], [-4.153, -5.382, 17.49], [-6.292, -6.968, 17.505], [-2.791, -1.365, 17.496], [-4.94, -2.978, 17.472], [-9.875, -8.168, 19.575], [-3.986, -9.779, 19.583], [-6.132, -11.397, 19.586], [-8.544, -4.166, 19.599], [-2.663, -5.762, 19.589], [-4.798, -7.364, 19.598], [-6.933, -8.977, 19.594], [-9.071, -10.59, 19.574], [-7.202, -0.175, 19.584], [-1.327, -1.782, 19.586], [-3.467, -3.372, 19.602], [-5.604, -4.963, 19.601], [-7.741, -6.561, 19.596], [-4.267, -0.98, 19.584], [-6.406, -2.574, 19.588], [-3.326, -7.745, 21.69], [-5.47, -9.384, 21.671], [-7.612, -11.013, 21.673], [-1.986, -3.773, 21.745], [-4.13, -5.347, 21.726], [-6.253, -6.956, 21.711], [-8.413, -8.574, 21.665], [-10.558, -10.181, 21.656], [-4.676, -11.805, 21.68], [-2.792, -1.394, 21.712], [-4.936, -2.966, 21.726], [-7.051, -4.556, 21.722], [-9.2, -6.145, 21.693], [-5.74, -0.58, 21.696], [-7.879, -2.183, 21.729]]}, "structure_relaxed_in_r2scan": {"lattice_angstrom": [[-8.015, 0.0, 0.0], [-4.007, -12.022, 0.0], [-1.876, -0.025, 39.101]], "species": ["V", "V", "V", "V", "V", "V", "V", "V", "V", "V", "V", "V", "V", "V", "V", "V", "V", "V", "V", "V", "V", "V", "V", "V", "V", "V", "V", "V", "V", "V", "Se", "Se", "Se", "Se", "Se", "Se", "Se", "Zn", "Zn", "Zn", "Zn", "Zn", "Se", "Se", "Se", "Se", "Se", "Se", "Zn", "Zn", "Zn", "Zn", "Zn", "Zn", "Se", "Se", "Se", "Se", "Se", "Se", "Zn", "Zn", "Zn", "Zn", "Zn", "Zn", "Se", "Se", "Se", "Se", "Se", "Se", "Zn", "Zn", "Zn", "Zn", "Zn", "Zn", "Se", "Se", "Se", "Se", "Se", "Se", "Zn", "Zn", "Zn", "Zn", "Zn", "Zn", "Se", "Se", "Se", "Se", "Se", "Se", "Zn", "Zn", "Zn", "Zn", "Zn", "Zn", "Se", "Se", "Se", "Se", "Se", "Se", "Zn", "Zn", "Zn", "Zn", "Zn", "Zn", "Se", "Se", "Se", "Se", "Se", "Se", "Zn", "Zn", "Zn", "Zn", "Zn", "Se", "Se", "Se", "Se", "Se", "Se", "Se", "V", "V", "V", "V", "V", "V", "V", "V", "V", "V", "V", "V", "V", "V", "V", "V", "V", "V", "V", "V", "V", "V", "V", "V", "V", "V", "V", "V", "V", "V", "V", "V", "V", "V", "V", "V", "V", "V", "V", "V", "V", "V", "V", "V", "V", "V", "V", "V", "V", "V", "V", "V", "V", "V", "V", "V", "V", "V", "V", "V", "V", "V", "V", "V", "V", "V", "V", "V", "V", "V", "V", "V", "V", "V", "V"], "cartesian_positions_angstrom": [[-8.021, -8.083, -15.43], [-7.262, -10.556, -15.486], [-10.192, -9.724, -15.463], [-5.852, -6.484, -15.393], [-5.116, -8.943, -15.43], [-4.26, -11.406, -15.412], [-5.344, -0.149, -15.419], [-2.958, -7.286, -15.38], [-2.367, -0.986, -15.34], [-4.513, -2.551, -15.319], [-1.571, -3.352, -15.303], [-8.808, -5.68, -15.342], [-6.64, -4.122, -15.273], [-3.74, -4.905, -15.263], [-7.465, -1.781, -15.291], [-6.569, -8.596, -13.385], [-5.823, -10.942, -13.428], [-8.815, -10.049, -13.431], [-2.978, -2.887, -13.325], [-7.191, -6.221, -13.374], [-9.492, -7.556, -13.363], [-3.737, -9.336, -13.409], [-10.754, -11.73, -13.406], [-4.48, -6.981, -13.272], [-3.894, -0.405, -13.269], [-5.96, -2.093, -13.214], [-5.179, -4.497, -13.162], [-0.884, -1.358, -13.204], [-8.19, -3.803, -13.134], [-2.282, -5.295, -13.149], [-10.213, -9.021, -11.608], [-7.351, -10.47, -11.588], [-4.297, -11.316, -11.616], [-8.547, -5.904, -11.443], [-4.235, -2.031, -11.397], [-7.485, -2.331, -11.309], [-3.963, -5.617, -11.259], [-5.893, -7.394, -11.072], [-1.882, -3.341, -10.972], [-6.211, -10.242, -9.301], [-2.063, -6.067, -9.292], [-5.913, -2.014, -9.218], [-6.03, -7.988, -8.667], [-9.98, -11.832, -8.537], [-1.977, -3.844, -8.541], [-5.988, -4.24, -8.541], [-10.037, -8.212, -8.462], [-1.995, -0.332, -8.447], [-7.968, -0.002, -7.123], [-7.9, -3.964, -7.088], [-4.018, -0.019, -7.084], [-8.091, -7.992, -7.059], [-4.085, -3.984, -7.079], [-3.982, -8.022, -7.07], [-8.012, -5.986, -5.677], [-8.003, -1.996, -5.652], [-4.007, -6.007, -5.679], [-4.012, -2.015, -5.641], [-7.996, -10.01, -5.667], [-4.026, -10.023, -5.667], [-6.011, -10.018, -4.25], [-6.011, -6.011, -4.25], [-10.018, -10.018, -4.25], [-2.004, -6.011, -4.25], [-2.004, -2.004, -4.25], [-6.011, -2.004, -4.25], [-6.011, -8.014, -2.834], [-6.011, -4.007, -2.834], [-10.018, -8.014, -2.834], [-2.004, -4.007, -2.834], [-2.004, 0.0, -2.834], [-6.011, 0.0, -2.834], [0.0, 0.0, -1.417], [-4.007, -8.014, -1.417], [-4.007, 0.0, -1.417], [-8.014, -8.014, -1.417], [-8.014, -4.007, -1.417], [-4.007, -4.007, -1.417], [-4.007, -10.018, 0.0], [-4.007, -6.011, 0.0], [-8.014, -10.018, 0.0], [-8.014, -6.011, 0.0], [-8.014, -2.004, 0.0], [-4.007, -2.004, 0.0], [-6.011, -2.004, 1.417], [-10.018, -10.018, 1.417], [-2.004, -2.004, 1.417], [-6.011, -10.018, 1.417], [-6.011, -6.011, 1.417], [-2.004, -6.011, 1.417], [-6.011, 0.0, 2.834], [-10.018, -8.014, 2.834], [-2.004, 0.0, 2.834], [-6.011, -8.014, 2.834], [-6.011, -4.007, 2.834], [-2.004, -4.007, 2.834], [-4.007, -4.007, 4.25], [-4.007, 0.0, 4.25], [-8.014, -4.007, 4.25], [0.0, 0.0, 4.25], [-4.007, -8.014, 4.25], [-8.014, -8.014, 4.25], [-4.0, -1.996, 5.634], [-7.938, -10.006, 5.698], [-8.016, -2.016, 5.672], [-3.996, -10.019, 5.659], [-4.056, -6.025, 5.65], [-7.99, -6.014, 5.699], [-9.979, -10.012, 7.061], [-10.046, -6.064, 7.047], [-5.977, -1.86, 7.023], [-2.024, -1.938, 7.096], [-5.997, -6.078, 7.148], [-5.932, -10.174, 7.153], [-2.348, -4.017, 8.356], [-10.17, -12.0, 8.472], [-10.261, -8.037, 8.48], [-5.901, -4.008, 8.612], [-1.806, -0.046, 8.653], [-5.884, -8.008, 8.702], [-8.189, -3.89, 9.029], [-4.022, -0.077, 9.383], [-8.149, -8.134, 9.395], [-5.387, -4.168, 11.039], [-5.173, -7.397, 11.09], [-8.57, -10.2, 11.378], [-4.093, -9.638, 11.445], [-2.967, -5.859, 11.393], [-3.953, -1.844, 11.501], [-7.819, -6.728, 11.526], [-8.49, -3.409, 11.465], [-7.249, -0.512, 11.577], [-10.44, -10.186, 13.187], [-7.16, -4.577, 13.203], [-3.421, -7.794, 13.226], [-2.144, -3.807, 13.193], [-5.551, -0.585, 13.283], [-8.444, -8.56, 13.274], [-4.382, -5.401, 13.31], [-9.41, -6.171, 13.298], [-7.447, -10.966, 13.391], [-5.517, -9.334, 13.381], [-4.633, -11.686, 13.373], [-7.812, -2.103, 13.363], [-2.632, -1.309, 13.47], [-5.028, -3.045, 13.406], [-6.358, -6.985, 13.448], [-9.034, -10.544, 15.348], [-8.612, -4.192, 15.286], [-3.961, -9.755, 15.379], [-9.925, -8.168, 15.342], [-7.129, -0.119, 15.354], [-2.761, -5.791, 15.363], [-4.216, -0.934, 15.384], [-3.508, -3.4, 15.332], [-7.841, -6.565, 15.404], [-5.709, -4.991, 15.391], [-6.066, -11.352, 15.439], [-4.852, -7.384, 15.43], [-6.406, -2.56, 15.383], [-6.949, -8.954, 15.454], [-1.297, -1.773, 15.409], [-8.435, -8.564, 17.498], [-10.514, -10.169, 17.453], [-4.614, -11.769, 17.476], [-7.129, -4.562, 17.442], [-9.254, -6.168, 17.455], [-3.348, -7.789, 17.475], [-5.462, -9.378, 17.514], [-7.584, -10.965, 17.465], [-5.713, -0.535, 17.434], [-7.879, -2.164, 17.404], [-2.034, -3.795, 17.402], [-4.173, -5.385, 17.446], [-6.304, -6.966, 17.49], [-2.785, -1.38, 17.448], [-4.948, -2.966, 17.416], [-9.878, -8.159, 19.564], [-3.993, -9.785, 19.573], [-6.126, -11.414, 19.574], [-8.55, -4.163, 19.529], [-2.667, -5.741, 19.546], [-4.804, -7.352, 19.592], [-6.937, -8.981, 19.598], [-9.064, -10.6, 19.55], [-7.203, -0.195, 19.536], [-1.338, -1.792, 19.526], [-3.479, -3.371, 19.532], [-5.608, -4.951, 19.559], [-7.741, -6.55, 19.577], [-4.262, -0.995, 19.525], [-6.406, -2.585, 19.525], [-3.349, -7.728, 21.641], [-5.496, -9.388, 21.643], [-7.609, -11.045, 21.64], [-1.99, -3.764, 21.702], [-4.137, -5.323, 21.682], [-6.266, -6.923, 21.689], [-8.416, -8.569, 21.631], [-10.571, -10.193, 21.626], [-4.673, -11.85, 21.644], [-2.795, -1.413, 21.653], [-4.926, -2.977, 21.678], [-7.068, -4.52, 21.69], [-9.203, -6.121, 21.663], [-5.736, -0.613, 21.646], [-7.878, -2.198, 21.69]]}}, {"contact_face": "(110)", "contact_strains_percent": [6.2, 0.2], "area_angstrom2": 80.3, "formula": "Se47V83Zn40", "electron_barrier_eV": 1.08, "hole_barrier_eV": 1.21, "interface_energy_J_per_m2": 0.48, "rough_electron_barriers_at_the_semiconductors_upper_and_lower_faces_from_the_field_in_its_middle_eV": [1.18, 0.98], "k_mesh": [4, 4, 1], "largest_force_eV_per_angstrom": 0.089, "relaxation_settled": true, "thickest_mixed_layer_angstrom": 0.2, "contact_atoms": 83, "contact_atoms_over_3.6_angstrom_from_the_semiconductors": 56, "structure_from_the_learned_potential": {"lattice_angstrom": [[4.007, 8.015, 0.0], [-8.015, 4.007, 0.0], [-0.716, -0.162, 38.598]], "species": ["V", "V", "V", "V", "V", "V", "V", "V", "V", "V", "V", "V", "Se", "V", "V", "V", "V", "V", "V", "V", "V", "V", "V", "V", "Se", "Se", "Se", "Se", "Se", "Zn", "Zn", "Zn", "Zn", "Zn", "Se", "Se", "Se", "Se", "Se", "Zn", "Zn", "Zn", "Zn", "Zn", "Se", "Se", "Se", "Se", "Se", "Zn", "Zn", "Zn", "Zn", "Zn", "Se", "Se", "Se", "Se", "Se", "Zn", "Zn", "Zn", "Zn", "Zn", "Se", "Se", "Se", "Se", "Se", "Zn", "Zn", "Zn", "Zn", "Zn", "Se", "Se", "Se", "Se", "Se", "Zn", "Zn", "Zn", "Zn", "Zn", "Se", "Se", "Se", "Se", "Se", "Zn", "Zn", "Zn", "Zn", "Zn", "Se", "Se", "Se", "Se", "Se", "Zn", "Zn", "Zn", "Zn", "Zn", "Se", "Se", "Se", "Se", "Se", "Se", "V", "V", "V", "V", "V", "V", "V", "V", "V", "V", "V", "V", "V", "V", "V", "V", "V", "V", "V", "V", "V", "V", "V", "V", "V", "V", "V", "V", "V", "V", "V", "V", "V", "V", "V", "V", "V", "V", "V", "V", "V", "V", "V", "V", "V", "V", "V", "V", "V", "V", "V", "V", "V", "V", "V", "V", "V", "V", "V", "V"], "cartesian_positions_angstrom": [[-4.613, 7.343, -15.28], [0.611, 4.687, -15.279], [-1.739, 3.337, -15.22], [-2.266, 8.693, -15.216], [-6.692, 3.375, -15.182], [2.69, 8.655, -15.183], [-2.002, 6.014, -15.153], [-6.995, 6.04, -15.18], [-5.024, 9.998, -15.18], [-4.007, 2.008, -15.126], [-4.352, 4.714, -15.114], [0.348, 7.316, -15.116], [-6.006, 8.017, -13.355], [-0.423, 2.706, -13.299], [-3.584, 9.32, -13.298], [-0.77, 5.217, -13.244], [-3.237, 6.808, -13.238], [-5.38, 2.723, -13.189], [1.377, 9.305, -13.191], [-8.007, 4.01, -13.098], [-3.1, 4.016, -13.058], [-0.905, 8.01, -13.058], [-5.763, 5.397, -13.059], [1.763, 6.633, -13.06], [0.001, 10.018, -11.334], [0.373, 1.631, -11.267], [-4.375, 10.399, -11.265], [-0.071, 6.419, -11.228], [-3.93, 5.599, -11.224], [-1.539, 3.406, -11.019], [-2.472, 8.617, -11.019], [1.855, 6.173, -9.577], [-5.859, 5.849, -9.576], [-2.003, 6.014, -9.415], [-1.924, 3.834, -8.574], [-2.079, 8.191, -8.574], [-6.008, 8.015, -8.514], [2.005, 8.246, -8.501], [-6.011, 3.777, -8.5], [-8.015, 4.007, -7.125], [-4.081, 3.959, -7.109], [0.078, 8.063, -7.107], [0.019, 3.973, -7.05], [-4.022, 8.049, -7.049], [-0.001, 10.018, -5.649], [-3.988, 5.996, -5.711], [-4.015, 10.031, -5.654], [0.007, 1.991, -5.654], [-0.019, 6.025, -5.712], [2.004, 6.011, -4.25], [-2.004, 2.004, -4.25], [-2.004, 6.011, -4.25], [-2.004, 10.018, -4.25], [-6.011, 6.011, -4.25], [2.004, 8.014, -2.834], [-2.004, 4.007, -2.834], [-2.004, 8.014, -2.834], [-6.011, 4.007, -2.834], [-6.011, 8.014, -2.834], [-4.007, 8.014, -1.417], [0.0, 0.0, -1.417], [0.0, 4.007, -1.417], [0.0, 8.014, -1.417], [-4.007, 4.007, -1.417], [-4.007, 10.018, 0.0], [0.0, 2.004, 0.0], [0.0, 6.011, 0.0], [0.0, 10.018, 0.0], [-4.007, 6.011, 0.0], [-2.004, 6.011, 1.417], [-2.004, 10.018, 1.417], [-6.011, 6.011, 1.417], [2.004, 6.011, 1.417], [-2.004, 2.004, 1.417], [-2.004, 8.014, 2.834], [-6.011, 4.007, 2.834], [-6.011, 8.014, 2.834], [2.004, 8.014, 2.834], [-2.004, 4.007, 2.834], [0.0, 4.007, 4.25], [0.0, 8.014, 4.25], [-4.007, 4.007, 4.25], [-4.007, 8.014, 4.25], [0.0, 0.0, 4.25], [-0.067, 6.02, 5.723], [-0.033, 9.995, 5.685], [-3.914, 6.007, 5.614], [-4.023, 10.038, 5.651], [-0.067, 2.002, 5.684], [-5.964, 5.976, 6.917], [1.975, 5.922, 7.038], [-2.086, 1.985, 7.131], [-2.064, 9.971, 7.147], [-2.067, 6.189, 7.242], [-5.648, 7.935, 8.335], [-5.688, 4.037, 8.337], [-2.02, 4.01, 8.596], [1.931, 7.993, 8.628], [-1.973, 8.095, 8.691], [-7.812, 3.969, 9.164], [0.247, 3.77, 9.159], [-3.185, 7.973, 10.859], [-2.212, 4.016, 11.062], [1.465, 8.042, 11.07], [0.17, 2.353, 11.27], [-4.56, 5.363, 11.341], [2.017, 5.168, 11.406], [-0.879, 6.413, 11.443], [-0.457, 9.93, 11.446], [-3.466, 11.14, 11.498], [-6.423, 5.172, 13.009], [-4.311, 9.253, 13.107], [-3.742, 3.841, 13.165], [-1.702, 7.93, 13.187], [0.92, 6.459, 13.204], [1.208, 3.729, 13.203], [-1.197, 2.536, 13.241], [-3.991, 6.714, 13.249], [-1.97, 10.563, 13.256], [3.151, 7.905, 13.281], [0.667, 9.129, 13.379], [-1.457, 5.11, 13.431], [0.277, 1.835, 15.19], [-5.065, 4.568, 15.191], [-5.399, 7.209, 15.168], [2.296, 5.828, 15.222], [-3.037, 8.578, 15.229], [-3.394, 11.231, 15.245], [-0.407, 7.174, 15.269], [-0.057, 4.484, 15.274], [-2.425, 3.174, 15.315], [-2.741, 5.887, 15.274], [-0.716, 9.884, 15.305], [1.956, 8.487, 15.348], [-6.387, 5.194, 17.26], [-4.393, 9.211, 17.274], [1.289, 3.839, 17.257], [-1.042, 2.501, 17.32], [3.309, 7.851, 17.309], [0.95, 6.507, 17.306], [-1.391, 5.181, 17.304], [-3.741, 3.871, 17.316], [0.605, 9.195, 17.336], [-1.718, 7.87, 17.317], [-4.06, 6.553, 17.252], [-2.057, 10.549, 17.289], [0.295, 1.852, 19.326], [2.292, 5.843, 19.327], [-0.046, 4.512, 19.32], [-2.389, 3.178, 19.34], [1.956, 8.516, 19.341], [-0.383, 7.186, 19.342], [-2.727, 5.863, 19.34], [-5.062, 4.532, 19.328], [-0.722, 9.869, 19.341], [-3.055, 8.54, 19.326], [-5.387, 7.195, 19.311], [-3.38, 11.206, 19.337], [-1.047, 2.496, 21.352], [0.955, 6.516, 21.391], [-1.414, 5.189, 21.342], [-3.74, 3.846, 21.37], [0.61, 9.186, 21.384], [-1.702, 7.866, 21.371], [-4.022, 6.523, 21.338], [-6.387, 5.191, 21.389], [-2.041, 10.538, 21.383], [-4.388, 9.211, 21.348], [1.29, 3.849, 21.343], [3.294, 7.858, 21.365]]}, "structure_relaxed_in_r2scan": {"lattice_angstrom": [[4.007, 8.015, 0.0], [-8.015, 4.007, 0.0], [-0.721, -0.151, 38.428]], "species": ["V", "V", "V", "V", "V", "V", "V", "V", "V", "V", "V", "V", "Se", "V", "V", "V", "V", "V", "V", "V", "V", "V", "V", "V", "Se", "Se", "Se", "Se", "Se", "Zn", "Zn", "Zn", "Zn", "Zn", "Se", "Se", "Se", "Se", "Se", "Zn", "Zn", "Zn", "Zn", "Zn", "Se", "Se", "Se", "Se", "Se", "Zn", "Zn", "Zn", "Zn", "Zn", "Se", "Se", "Se", "Se", "Se", "Zn", "Zn", "Zn", "Zn", "Zn", "Se", "Se", "Se", "Se", "Se", "Zn", "Zn", "Zn", "Zn", "Zn", "Se", "Se", "Se", "Se", "Se", "Zn", "Zn", "Zn", "Zn", "Zn", "Se", "Se", "Se", "Se", "Se", "Zn", "Zn", "Zn", "Zn", "Zn", "Se", "Se", "Se", "Se", "Se", "Zn", "Zn", "Zn", "Zn", "Zn", "Se", "Se", "Se", "Se", "Se", "Se", "V", "V", "V", "V", "V", "V", "V", "V", "V", "V", "V", "V", "V", "V", "V", "V", "V", "V", "V", "V", "V", "V", "V", "V", "V", "V", "V", "V", "V", "V", "V", "V", "V", "V", "V", "V", "V", "V", "V", "V", "V", "V", "V", "V", "V", "V", "V", "V", "V", "V", "V", "V", "V", "V", "V", "V", "V", "V", "V", "V"], "cartesian_positions_angstrom": [[-4.613, 7.331, -15.245], [0.607, 4.698, -15.227], [-1.716, 3.338, -15.187], [-2.286, 8.691, -15.2], [-6.682, 3.365, -15.196], [2.68, 8.666, -15.177], [-2.004, 6.017, -15.129], [-6.992, 6.029, -15.168], [-5.026, 10.009, -15.171], [-4.005, 2.008, -15.101], [-4.346, 4.698, -15.104], [0.342, 7.332, -15.083], [-6.003, 8.009, -13.322], [-0.426, 2.652, -13.27], [-3.575, 9.377, -13.278], [-0.749, 5.207, -13.235], [-3.276, 6.82, -13.251], [-5.397, 2.697, -13.233], [1.399, 9.334, -13.209], [-8.008, 4.008, -13.162], [-3.067, 4.019, -13.092], [-0.936, 8.017, -13.092], [-5.757, 5.339, -13.078], [1.753, 6.686, -13.077], [-0.007, 10.027, -11.371], [0.415, 1.586, -11.262], [-4.422, 10.432, -11.266], [-0.118, 6.435, -11.207], [-3.884, 5.599, -11.209], [-1.505, 3.442, -11.02], [-2.515, 8.567, -11.027], [1.819, 6.179, -9.584], [-5.822, 5.844, -9.585], [-2.0, 6.011, -9.383], [-1.926, 3.815, -8.57], [-2.082, 8.208, -8.573], [-6.01, 8.015, -8.521], [2.0, 8.245, -8.493], [-6.005, 3.778, -8.493], [-8.013, 4.008, -7.131], [-4.083, 3.964, -7.098], [0.077, 8.059, -7.1], [0.016, 3.969, -7.049], [-4.021, 8.053, -7.05], [0.0, 10.018, -5.64], [-3.99, 6.001, -5.705], [-4.015, 10.035, -5.649], [0.008, 1.987, -5.649], [-0.017, 6.022, -5.705], [2.004, 6.011, -4.25], [-2.004, 2.004, -4.25], [-2.004, 6.011, -4.25], [-2.004, 10.018, -4.25], [-6.011, 6.011, -4.25], [2.004, 8.014, -2.834], [-2.004, 4.007, -2.834], [-2.004, 8.014, -2.834], [-6.011, 4.007, -2.834], [-6.011, 8.014, -2.834], [-4.007, 8.014, -1.417], [0.0, 0.0, -1.417], [0.0, 4.007, -1.417], [0.0, 8.014, -1.417], [-4.007, 4.007, -1.417], [-4.007, 10.018, 0.0], [0.0, 2.004, 0.0], [0.0, 6.011, 0.0], [0.0, 10.018, 0.0], [-4.007, 6.011, 0.0], [-2.004, 6.011, 1.417], [-2.004, 10.018, 1.417], [-6.011, 6.011, 1.417], [2.004, 6.011, 1.417], [-2.004, 2.004, 1.417], [-2.004, 8.014, 2.834], [-6.011, 4.007, 2.834], [-6.011, 8.014, 2.834], [2.004, 8.014, 2.834], [-2.004, 4.007, 2.834], [0.0, 4.007, 4.25], [0.0, 8.014, 4.25], [-4.007, 4.007, 4.25], [-4.007, 8.014, 4.25], [0.0, 0.0, 4.25], [-0.075, 6.02, 5.724], [-0.026, 9.992, 5.684], [-3.92, 6.004, 5.617], [-4.025, 10.035, 5.648], [-0.077, 2.0, 5.683], [-5.98, 5.966, 6.916], [1.966, 5.897, 7.032], [-2.086, 1.976, 7.152], [-2.058, 9.965, 7.139], [-2.071, 6.18, 7.26], [-5.656, 7.92, 8.341], [-5.69, 4.028, 8.34], [-2.033, 4.004, 8.634], [1.916, 7.976, 8.657], [-2.008, 8.099, 8.701], [-7.821, 3.875, 9.137], [0.24, 3.78, 9.182], [-3.17, 7.918, 10.899], [-2.256, 3.989, 11.101], [1.469, 8.043, 11.109], [0.229, 2.425, 11.358], [-4.534, 5.382, 11.36], [2.053, 5.198, 11.431], [-0.884, 6.397, 11.461], [-0.449, 9.944, 11.476], [-3.471, 11.201, 11.54], [-6.372, 5.184, 13.11], [-4.31, 9.229, 13.193], [-3.758, 3.854, 13.239], [-1.685, 7.92, 13.246], [0.934, 6.481, 13.27], [1.275, 3.78, 13.27], [-1.158, 2.561, 13.294], [-3.976, 6.704, 13.295], [-1.993, 10.543, 13.3], [3.147, 7.939, 13.343], [0.696, 9.142, 13.426], [-1.449, 5.09, 13.451], [0.288, 1.832, 15.217], [-5.064, 4.561, 15.208], [-5.383, 7.216, 15.221], [2.303, 5.853, 15.244], [-3.032, 8.589, 15.251], [-3.383, 11.234, 15.267], [-0.397, 7.185, 15.293], [-0.051, 4.5, 15.29], [-2.427, 3.169, 15.338], [-2.722, 5.885, 15.293], [-0.721, 9.886, 15.33], [1.948, 8.505, 15.368], [-6.392, 5.203, 17.228], [-4.389, 9.225, 17.253], [1.295, 3.846, 17.236], [-1.043, 2.511, 17.296], [3.307, 7.867, 17.285], [0.945, 6.511, 17.28], [-1.391, 5.189, 17.311], [-3.724, 3.865, 17.294], [0.616, 9.196, 17.317], [-1.719, 7.878, 17.305], [-4.06, 6.556, 17.239], [-2.057, 10.561, 17.26], [0.294, 1.864, 19.248], [2.282, 5.856, 19.244], [-0.046, 4.521, 19.254], [-2.386, 3.18, 19.282], [1.959, 8.524, 19.28], [-0.387, 7.202, 19.296], [-2.719, 5.869, 19.279], [-5.044, 4.536, 19.246], [-0.716, 9.874, 19.277], [-3.056, 8.547, 19.243], [-5.396, 7.21, 19.227], [-3.384, 11.218, 19.241], [-1.048, 2.516, 21.247], [0.944, 6.525, 21.296], [-1.41, 5.195, 21.246], [-3.732, 3.838, 21.244], [0.616, 9.203, 21.278], [-1.724, 7.894, 21.252], [-4.038, 6.532, 21.218], [-6.383, 5.203, 21.266], [-2.049, 10.544, 21.252], [-4.391, 9.21, 21.215], [1.286, 3.861, 21.206], [3.291, 7.868, 21.232]]}}, {"contact_face": "(110)", "contact_strains_percent": [0.8, -5.0], "area_angstrom2": 48.2, "formula": "Se29V53Zn23", "electron_barrier_eV": 1.47, "hole_barrier_eV": 0.82, "interface_energy_J_per_m2": 0.52, "rough_electron_barriers_at_the_semiconductors_upper_and_lower_faces_from_the_field_in_its_middle_eV": [0.85, 2.09], "k_mesh": [6, 4, 1], "largest_force_eV_per_angstrom": 0.119, "relaxation_settled": true, "thickest_mixed_layer_angstrom": 0.6, "contact_atoms": 53, "contact_atoms_over_3.6_angstrom_from_the_semiconductors": 30, "structure_from_the_learned_potential": {"lattice_angstrom": [[4.007, 4.007, 0.0], [-8.015, 4.007, 0.0], [-0.987, -2.627, 39.564]], "species": ["V", "V", "V", "V", "V", "V", "V", "V", "V", "V", "Se", "V", "V", "V", "V", "V", "Se", "Se", "Zn", "Zn", "Se", "Se", "Se", "Zn", "Zn", "Zn", "Se", "Se", "Se", "Zn", "Zn", "Zn", "Se", "Se", "Se", "Zn", "Zn", "Zn", "Se", "Se", "Se", "Zn", "Zn", "Zn", "Se", "Se", "Se", "Zn", "Zn", "Zn", "Se", "Se", "Se", "Zn", "Zn", "Zn", "Se", "Se", "Se", "Zn", "Zn", "Zn", "Se", "Se", "Se", "V", "V", "V", "V", "V", "Se", "Se", "V", "V", "V", "V", "V", "V", "V", "V", "V", "V", "V", "V", "V", "V", "V", "V", "V", "V", "V", "V", "V", "V", "V", "V", "V", "V", "V", "V", "V", "V", "V", "V", "V"], "cartesian_positions_angstrom": [[-1.366, 3.571, -15.326], [-6.316, 4.507, -15.278], [1.198, 3.039, -15.227], [-3.843, 4.043, -15.236], [-1.844, 6.041, -15.236], [-0.839, 1.001, -15.229], [0.688, 5.522, -15.22], [-4.345, 6.541, -15.204], [-2.295, 2.632, -13.194], [-0.413, 4.504, -13.179], [0.189, 2.011, -13.097], [-4.807, 3.009, -13.103], [-3.235, 7.52, -13.086], [-5.326, 5.431, -13.07], [2.198, 4.021, -13.025], [-2.866, 5.075, -12.986], [0.615, 5.623, -11.311], [-4.474, 6.676, -11.193], [-5.825, 3.902, -10.777], [-2.172, 1.98, -8.95], [-1.984, 4.226, -8.597], [-5.99, 4.009, -8.464], [1.953, 3.77, -8.445], [-3.961, 4.069, -7.149], [-4.032, 7.975, -7.132], [-0.05, 4.008, -7.052], [-3.999, 6.01, -5.637], [-0.012, 1.974, -5.658], [0.002, 6.05, -5.664], [-2.004, 2.004, -4.25], [-2.004, 6.011, -4.25], [2.004, 2.004, -4.25], [-2.004, 4.007, -2.834], [-6.011, 4.007, -2.834], [2.004, 4.007, -2.834], [0.0, 0.0, -1.417], [0.0, 4.007, -1.417], [-4.007, 4.007, -1.417], [0.0, 2.004, 0.0], [0.0, 6.011, 0.0], [-4.007, 6.011, 0.0], [-2.004, 6.011, 1.417], [2.004, 2.004, 1.417], [-2.004, 2.004, 1.417], [-6.011, 4.007, 2.834], [2.004, 4.007, 2.834], [-2.004, 4.007, 2.834], [0.0, 4.007, 4.25], [-4.007, 4.007, 4.25], [-8.014, 4.007, 4.25], [0.014, 6.006, 5.673], [-4.043, 6.01, 5.664], [0.036, 2.006, 5.698], [-2.022, 6.143, 7.021], [-1.973, 2.005, 7.068], [-5.984, 5.876, 7.17], [-2.098, 4.076, 8.404], [2.057, 3.999, 8.513], [-6.207, 3.936, 8.608], [-0.078, 4.162, 9.612], [-4.117, 3.937, 9.721], [2.676, 4.083, 10.895], [-3.537, 1.944, 11.247], [0.067, 2.247, 11.173], [-4.671, 5.693, 11.458], [1.284, 1.468, 13.16], [3.244, 3.352, 13.415], [0.647, 3.854, 13.165], [-1.375, 1.676, 13.104], [-3.879, 2.392, 13.593], [-1.832, 4.049, 13.563], [-6.278, 3.115, 13.647], [-4.2, 4.872, 13.68], [0.166, 0.444, 15.503], [-0.315, 2.821, 15.43], [2.166, 2.42, 15.521], [-2.362, 0.83, 15.514], [-0.848, 5.325, 15.576], [-3.361, 5.975, 15.713], [-5.277, 3.933, 15.734], [-2.858, 3.314, 15.695], [-3.833, 2.349, 17.81], [-1.326, 1.883, 17.727], [-1.821, 4.386, 17.732], [-6.35, 2.913, 17.772], [1.155, 1.407, 17.731], [0.673, 3.866, 17.72], [-4.338, 4.918, 17.844], [3.15, 3.435, 17.751], [-2.82, 3.399, 19.956], [-0.321, 2.898, 19.936], [-0.824, 5.396, 19.946], [-5.339, 3.901, 19.964], [2.17, 2.406, 19.952], [-2.327, 0.894, 19.942], [-3.338, 5.918, 19.955], [0.165, 0.408, 19.947], [-1.822, 4.408, 22.136], [0.678, 3.903, 22.135], [-3.834, 2.412, 22.132], [-4.33, 4.909, 22.142], [3.186, 3.408, 22.155], [-1.319, 1.91, 22.135], [-6.332, 2.908, 22.143], [1.184, 1.4, 22.138]]}, "structure_relaxed_in_r2scan": {"lattice_angstrom": [[4.007, 4.007, 0.0], [-8.015, 4.007, 0.0], [-1.061, -2.658, 39.473]], "species": ["V", "V", "V", "V", "V", "V", "V", "V", "V", "V", "Se", "V", "V", "V", "V", "V", "Se", "Se", "Zn", "Zn", "Se", "Se", "Se", "Zn", "Zn", "Zn", "Se", "Se", "Se", "Zn", "Zn", "Zn", "Se", "Se", "Se", "Zn", "Zn", "Zn", "Se", "Se", "Se", "Zn", "Zn", "Zn", "Se", "Se", "Se", "Zn", "Zn", "Zn", "Se", "Se", "Se", "Zn", "Zn", "Zn", "Se", "Se", "Se", "Zn", "Zn", "Zn", "Se", "Se", "Se", "V", "V", "V", "V", "V", "Se", "Se", "V", "V", "V", "V", "V", "V", "V", "V", "V", "V", "V", "V", "V", "V", "V", "V", "V", "V", "V", "V", "V", "V", "V", "V", "V", "V", "V", "V", "V", "V", "V", "V", "V"], "cartesian_positions_angstrom": [[-1.366, 3.561, -15.292], [-6.332, 4.506, -15.285], [1.189, 3.036, -15.201], [-3.852, 4.055, -15.235], [-1.853, 6.053, -15.238], [-0.863, 0.977, -15.201], [0.666, 5.538, -15.226], [-4.349, 6.521, -15.226], [-2.327, 2.635, -13.21], [-0.457, 4.509, -13.196], [0.134, 2.034, -13.036], [-4.844, 3.006, -13.144], [-3.258, 7.539, -13.112], [-5.382, 5.413, -13.093], [2.151, 4.012, -13.0], [-2.918, 5.092, -12.976], [0.598, 5.597, -11.328], [-4.446, 6.611, -11.206], [-5.876, 3.9, -10.796], [-2.11, 1.987, -8.834], [-1.968, 4.239, -8.587], [-5.99, 4.032, -8.482], [1.961, 3.757, -8.451], [-3.956, 4.067, -7.148], [-4.023, 7.962, -7.118], [-0.042, 4.011, -7.033], [-3.999, 6.003, -5.636], [-0.01, 1.972, -5.658], [0.005, 6.053, -5.662], [-2.004, 2.004, -4.25], [-2.004, 6.011, -4.25], [2.004, 2.004, -4.25], [-2.004, 4.007, -2.834], [-6.011, 4.007, -2.834], [2.004, 4.007, -2.834], [0.0, 0.0, -1.417], [0.0, 4.007, -1.417], [-4.007, 4.007, -1.417], [0.0, 2.004, 0.0], [0.0, 6.011, 0.0], [-4.007, 6.011, 0.0], [-2.004, 6.011, 1.417], [2.004, 2.004, 1.417], [-2.004, 2.004, 1.417], [-6.011, 4.007, 2.834], [2.004, 4.007, 2.834], [-2.004, 4.007, 2.834], [0.0, 4.007, 4.25], [-4.007, 4.007, 4.25], [-8.014, 4.007, 4.25], [0.023, 6.004, 5.681], [-4.033, 6.006, 5.67], [0.046, 2.001, 5.7], [-2.011, 6.128, 7.026], [-1.962, 1.986, 7.067], [-5.977, 5.856, 7.17], [-2.082, 4.056, 8.423], [2.068, 3.974, 8.522], [-6.204, 3.921, 8.615], [-0.066, 4.103, 9.647], [-4.116, 3.92, 9.713], [2.726, 4.027, 10.885], [-3.525, 1.927, 11.246], [0.169, 2.151, 11.186], [-4.528, 5.664, 11.508], [1.422, 1.596, 13.229], [3.256, 3.42, 13.412], [0.686, 3.87, 13.106], [-1.361, 1.639, 13.098], [-3.853, 2.511, 13.579], [-1.74, 3.997, 13.481], [-6.288, 3.126, 13.702], [-3.91, 5.033, 13.76], [0.187, 0.539, 15.504], [-0.316, 2.874, 15.429], [2.184, 2.508, 15.514], [-2.369, 0.878, 15.461], [-0.894, 5.408, 15.469], [-3.381, 6.113, 15.809], [-5.247, 4.059, 15.72], [-2.851, 3.36, 15.644], [-3.88, 2.383, 17.744], [-1.37, 1.92, 17.667], [-1.857, 4.398, 17.67], [-6.351, 2.98, 17.773], [1.126, 1.479, 17.695], [0.634, 3.911, 17.672], [-4.369, 4.953, 17.831], [3.12, 3.501, 17.722], [-2.869, 3.386, 19.898], [-0.377, 2.907, 19.893], [-0.875, 5.392, 19.882], [-5.382, 3.912, 19.915], [2.121, 2.436, 19.919], [-2.38, 0.898, 19.882], [-3.392, 5.92, 19.908], [0.097, 0.418, 19.913], [-1.879, 4.393, 22.071], [0.615, 3.879, 22.088], [-3.895, 2.399, 22.082], [-4.407, 4.889, 22.076], [3.112, 3.389, 22.123], [-1.38, 1.896, 22.085], [-6.4, 2.894, 22.074], [1.105, 1.386, 22.081]]}}], "notes_on_the_results": {"notes": ["in cells 1, 2, 3 and 4 the two interfaces together are rich in the semiconductor's anions, as the search could choose among a face's endings and add atoms; a real contact with fewer to draw on could have another barrier", "at hole barriers under 0.21 eV the Fermi level is inside r²SCAN's own valence band, whose holes may hold the barrier up", "the search could add or remove atoms at the chemical potentials given, as if from a reservoir, and the interface energy includes what that gained; had the two crystals been their only source, with pure elements left over, the same cells would give 1.24 J/m², or less if those elements reacted in turn", "the calculated gap is 0.2 to 0.4 eV narrower than the measured one"]}, "run_times": ["structure search with the learned potential PET-MAD, 8 runs (105 to 207 atoms): 470 to 911 s each on 16 vCPUs (AMD EPYC, Intel Xeon).", "r²SCAN relaxation in our DFT code, 3 runs (105 to 170 atoms): 426 to 485 s each on 16 vCPUs (AMD EPYC, Intel Xeon).", "r²SCAN single point in our DFT code (169 atoms): 1,260 s on 60 vCPUs (Intel Xeon).", "r²SCAN relaxation in our DFT code (207 atoms): 356 s on 60 vCPUs (AMD EPYC).", "r²SCAN single point in our DFT code, 2 runs (170 to 207 atoms): 229 to 287 s each on 60 vCPUs (AMD EPYC).", "r²SCAN single point in our DFT code (105 atoms): 228 s on 16 vCPUs (AMD EPYC)."]}